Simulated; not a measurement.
{"formula": "ZnRuTeO6", "space_group": "P4_2nm", "property": "magnetic ground state among collinear orders", "method": {"name": "r²SCAN", "program": "dft", "known_error": "On insulators without a U in our tests, it told rightly whether a magnet has a net moment or is an antiferromagnet in 124 of 135, missed measured ordered moments by 0.4 μB on average, and gave an order to 9 of 22 that really have none. Its competing phases and elements may have used one too. Put on one zero, their energies agreed within 0.13 meV per atom in nine of ten, but about one magnetic run in fifty ended in another state."}, "notes": ["The moments are spins alone, and a site's is that within a sphere whose radius is about 0.4 of its atom's shortest bond. That holds only a third to three quarters of a 4d or 5d ion's spin.", "A label such as O1 counts that element's sites, in the structure's order.", "The values with spin–orbit coupling rest on a further run, with no atom moved and the spins started along c. All the others leave it out.", "The magnetic orders were compared without spin–orbit coupling, which is strong on Ru, and can change which is lowest."], "caution": "Some of these results are doubtful; see the notes after them.", "values": {"magnetic_order": "antiferromagnetic", "kind_of_order_is_decided_in_this_method": true, "net_moment_μB_per_formula_unit": 0.0, "site_moments_μB": {"Ru": [1.13, -1.13], "O1": [0.07, -0.07], "O2": [0.09, -0.09]}, "with_spin_orbit": {"sizes_of_spin_moments_μB": {"Ru": 1.13}}, "without_it_on_the_same_k_points": {"sizes_of_spin_moments_μB": {"Ru": 1.13}}, "list_of_orders": [{"order": "the ground state's order (spins opposed in all of the Ru–Ru pairs at 4.60 Å and half at 5.67 Å)", "energy_meV_per_magnetic_atom": -13.8}, {"order": "spins opposed in half of the Ru–Ru pairs at 4.60 Å and half at 5.67 Å", "energy_meV_per_magnetic_atom": -11.4}, {"order": "spins opposed in none of the Ru–Ru pairs at 4.60 Å and all at 5.67 Å", "energy_meV_per_magnetic_atom": -6.3}, {"order": "spins opposed in none of the Ru–Ru pairs at 4.60 Å and half at 5.67 Å", "energy_meV_per_magnetic_atom": -3.3}, {"order": "parallel spins", "energy_meV_per_magnetic_atom": 0}]}, "structure": {"cell": {"a": 4.601, "c": 9.289}, "sites": [["Zn", "2a", 0, 0, 0], ["Ru", "2a", 0, 0, 0.3343], ["Te", "2a", 0, 0, 0.6668], ["O", "4c", 0.1886, 0.1886, 0.4999], ["O", "4c", 0.198, 0.198, 0.8246], ["O", "4c", 0.2016, 0.2016, 0.168]], "relaxed_in": "r²SCAN", "starting_structure": "a calculated one from the Alexandria database"}, "ground_state": {"method": "r²SCAN", "program": "dft", "energy_above_hull_meV_per_atom": 0}, "notes_on_the_results": {"notes": ["By their coarse meshes of k-points, the list's energies can be several meV off.", "Spins are opposed in all of the Ru–Ru pairs at 4.60 Å and in half at 5.67 Å. The spins form (111) layers 1.5 Å apart, two up and two down.", "This is the lowest state found from eight collinear starts. The list's distances and energies, per Ru, are from rougher runs with fewer k-points, on the structure relaxed from parallel spins. With the full k-points, and relaxed only where that promised a gain, this state lies 13.8 meV per Ru below parallel spins. Relaxing this order promised next to no gain, so its structure is the one to which the parallel start relaxed. The list leaves out the state without moments, which lies at +618.", "Without a U, the gap in r²SCAN of a compound with moments on an open d shell can be several times too narrow."]}}